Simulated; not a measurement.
{"formula": "PaIBr", "space_group": "C2/m", "property": "Bader charges", "method": {"name": "r²SCAN+rVV10, with Bader's analysis of the density", "program": "our DFT code", "known_error": "In our tests on over 100 crystals, our DFT code's and VASP's mean charges of an element differed by 0.01 e in the median, and by about 0.3 e at most, in perchlorates, where our DFT code's match a calculation with all the electrons."}, "notes": ["A Bader charge is not an oxidation state: in a salt it's usually smaller, and in an alloy it also counts how the atoms share the space.", "Our own script averages the atoms' charges, and gives any maximum of the density on a bond between two like atoms of a non-metal or metalloid to those atoms.", "The values leave out spin–orbit coupling.", "The remaining notes are on the crystal's structure and ground state.", "Few compounds of Pa have been made, so a missing competing phase is likelier than usual.", "A partly filled 5f shell has several states in r²SCAN, and a calculation can end in one that is up to 0.1 eV per atom above the lowest, with another gap and another ranking of the magnetic orders.", "r²SCAN puts the filled 5f levels of protactinium too high and the empty ones too low, so the real gap may be much wider than r²SCAN's, as it was by 1.5 to 2 eV in our tests of three dioxides.", "r²SCAN+rVV10 can choose the wrong magnetic order, or give one to a crystal that really has none."], "caution": "The crystal's structure or ground state is in some doubt; see the notes after the results.", "structure": {"cell": {"a": 16.551, "b": 3.732, "c": 6.456, "beta": 110.54}, "sites": [["Pa", "4i", 0.25, 0, 0.2396], ["I", "4i", 0.3958, 0, 0.7147], ["Br", "4i", 0.1158, 0, 0.7949]], "relaxed_in": "r²SCAN+rVV10", "starting_structure": "a calculated one from the Alexandria database"}, "values": {"mean_charges_e": {"Pa": 1.24, "I": -0.58, "Br": -0.66}, "mean_basin_volumes_Å3": {"Pa": 25.1, "I": 38.0, "Br": 30.4}}, "ground_state": {"method": "r²SCAN+rVV10", "program": "our DFT code", "energy_above_hull_meV_per_atom": 66, "magnetic_order": "antiferromagnetic"}, "notes_on_the_results": {"notes": ["The remaining notes are on the crystal's structure and ground state.", "The crystal's relaxation began in space group P-1 with 6 atoms in the primitive cell, and ended within 0.03 Å of the higher symmetry of space group C2/m.", "The ground state's moments on protactinium are the spins alone, without the orbital moments that spin–orbit coupling brings. The real moments on protactinium, and their order, may be quite different, or they may vanish."]}, "run_times": {"this_property": ["Our DFT code, r²SCAN+rVV10 single point with Bader charges (12 atoms, 120 k-points, spin-polarised): 71 s on 16 vCPUs (Intel Xeon)."]}}